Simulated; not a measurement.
{"series": "Ions by the loss of Cl from VCl3X, in the gas", "what_changes": "the ligand X", "about": "These values are gathered from the members' own records, and the series may have further members that aren't given here. A pair of members is compared in the methods that have both. The methods disagree on it if two put it in opposite orders, each by more than any stated margin, and it's otherwise too close to tell if one is within that margin. Signs are counted likewise. A percentage is null where the mean size is within the margin. Agreement between methods doesn't show that they're right.", "quantities": [{"quantity": "the threshold at 0 K of dissociative attachment, with the electron on what is lost, in eV", "methods_and_checks": ["A threshold is the least energy that an electron has to bring for the parts at rest, with no barrier or resonance calculated, and a negative one means that the step gives out energy. Single points in PySCF, in a triple-zeta basis with diffuse functions (quadruple zeta for CCSD(T)), on ωB97X-D3(BJ) structures, with a shared spin–orbit shift and, unless the value is vertical, zero-point energy. A member may never have been made. Each ion has the lowest form that any start reached. Other isomers weren't searched for, and may lie lower. Thresholds of attachment aren't checked against measurements."], "members": [{"member": "e⁻ + VEtCl3 → VEtCl2 + Cl⁻ (X = Et)", "note": "VEtCl2 has 1 further V–C contact at a bonding distance (2.35 Å) and 1 further V–H contact at a bonding distance (1.95 Å). ωB97M-V is 0.37 eV from CCSD(T) for this value, so the main value is unsure. In the reference determinant of B2GP-PLYP-D3(BJ), VEtCl3 is a mixture of spins (⟨S²⟩ is 0.95, against 0.75 for a pure doublet), which makes B2GP-PLYP-D3(BJ) less sure.", "ωB97M-V": -0.42, "PBE0-D3(BJ)": -0.19, "r²SCAN-D4": 0.11, "B2GP-PLYP-D3(BJ)": -0.18, "CCSD(T)": -0.05}, {"member": "e⁻ + V(iPr)Cl3 → V(iPr)Cl2 + Cl⁻ (X = iPr, isopropyl)", "note": "V(iPr)Cl2 has 1 further V–C contact at a bonding distance (2.35 Å) and 1 further V–H contact at a bonding distance (1.95 Å). ωB97M-V is 0.37 eV from CCSD(T) for this value, so the main value is unsure. In the reference determinant of B2GP-PLYP-D3(BJ), V(iPr)Cl3 is a mixture of spins (⟨S²⟩ is 1.06, against 0.75 for a pure doublet), which makes B2GP-PLYP-D3(BJ) less sure.", "ωB97M-V": -0.34, "PBE0-D3(BJ)": -0.13, "r²SCAN-D4": 0.17, "B2GP-PLYP-D3(BJ)": -0.2, "CCSD(T)": 0.04}, {"member": "e⁻ + V(tBu)Cl3 → V(tBu)Cl2 + Cl⁻ (X = tBu, tert-butyl)", "note": "V(tBu)Cl3 has 1 further V–C contact at a bonding distance (2.40 Å) and 1 further V–H contact at a bonding distance (2.08 Å). V(tBu)Cl2 has 1 further V–C contact at a bonding distance (2.34 Å) and 1 further V–H contact at a bonding distance (1.95 Å). In the reference determinant of B2GP-PLYP-D3(BJ), V(tBu)Cl3 is a mixture of spins (⟨S²⟩ is 1.13, against 0.75 for a pure doublet), which makes B2GP-PLYP-D3(BJ) less sure. In the reference determinant of B2GP-PLYP-D3(BJ), V(tBu)Cl2 is a mixture of spins (⟨S²⟩ is 2.18, against 2.00 for a pure triplet), which makes B2GP-PLYP-D3(BJ) less sure.", "ωB97M-V": -0.26, "PBE0-D3(BJ)": -0.09, "r²SCAN-D4": 0.2, "B2GP-PLYP-D3(BJ)": -0.21}, {"member": "e⁻ + V(CF3)Cl3 → V(CF3)Cl2 + Cl⁻ (X = CF3, trifluoromethyl)", "ωB97M-V": -0.45, "PBE0-D3(BJ)": -0.25, "r²SCAN-D4": 0.12, "B2GP-PLYP-D3(BJ)": 0.05}, {"member": "e⁻ + V(vinyl)Cl3 → V(vinyl)Cl2 + Cl⁻ (X = vinyl, vinyl)", "note": "V(vinyl)Cl2 has 1 further V–C contact at a bonding distance (2.24 Å) and 1 further V–H contact at a bonding distance (1.96 Å). ωB97M-V is 0.41 eV from CCSD(T) for this value, so the main value is unsure. CCSD(T) is unsure, since its triples move it by 0.61 eV for this value.", "ωB97M-V": -0.57, "PBE0-D3(BJ)": -0.31, "r²SCAN-D4": 0.0, "B2GP-PLYP-D3(BJ)": -0.06, "CCSD(T)": -0.15}, {"member": "e⁻ + VPhCl3 → VPhCl2 + Cl⁻ (X = Ph)", "ωB97M-V": -0.39, "PBE0-D3(BJ)": -0.16, "r²SCAN-D4": 0.18, "B2GP-PLYP-D3(BJ)": 0.15}, {"member": "e⁻ + V(SiH3)Cl3 → V(SiH3)Cl2 + Cl⁻ (X = SiH3, silyl)", "note": "ωB97M-V is 0.36 eV from CCSD(T) for this value, so the main value is unsure. In the reference determinant of B2GP-PLYP-D3(BJ), V(SiH3)Cl3 is a mixture of spins (⟨S²⟩ is 1.07, against 0.75 for a pure doublet), which makes B2GP-PLYP-D3(BJ) less sure. Its own record has more doubts.", "ωB97M-V": -0.25, "PBE0-D3(BJ)": -0.1, "r²SCAN-D4": 0.2, "B2GP-PLYP-D3(BJ)": -0.09, "CCSD(T)": 0.11}, {"member": "e⁻ + V(SiMe3)Cl3 → V(SiMe3)Cl2 + Cl⁻ (X = SiMe3, trimethylsilyl)", "note": "In the reference determinant of B2GP-PLYP-D3(BJ), V(SiMe3)Cl3 is a mixture of spins (⟨S²⟩ is 1.12, against 0.75 for a pure doublet), which makes B2GP-PLYP-D3(BJ) less sure. In the reference determinant of B2GP-PLYP-D3(BJ), V(SiMe3)Cl2 is a mixture of spins (⟨S²⟩ is 2.32, against 2.00 for a pure triplet), which makes B2GP-PLYP-D3(BJ) less sure.", "ωB97M-V": -0.04, "PBE0-D3(BJ)": 0.09, "r²SCAN-D4": 0.36, "B2GP-PLYP-D3(BJ)": 0.11}, {"member": "e⁻ + VCl4 → VCl3 + Cl⁻ (X = Cl)", "note": "ωB97M-V is 0.42 eV from CCSD(T) for this value, so the main value is unsure. CCSD(T) is unsure, since its triples move it by 0.79 eV for this value.", "ωB97M-V": -0.75, "PBE0-D3(BJ)": -0.5, "r²SCAN-D4": -0.1, "B2GP-PLYP-D3(BJ)": -0.17, "CCSD(T)": -0.33}, {"member": "e⁻ + VCl3I → VCl2I + Cl⁻ (X = I)", "note": "ωB97M-V is 0.48 eV from CCSD(T) for this value, so the main value is unsure. CCSD(T) is unsure, since its triples move it by 0.81 eV for this value.", "ωB97M-V": -0.73, "PBE0-D3(BJ)": -0.45, "r²SCAN-D4": -0.06, "B2GP-PLYP-D3(BJ)": 0.04, "CCSD(T)": -0.24}, {"member": "e⁻ + VCl3(NCO) → VCl2(NCO) + Cl⁻ (X = NCO, isocyanato)", "note": "ωB97M-V is 0.46 eV from CCSD(T) for this value, so the main value is unsure. CCSD(T) is unsure, since its triples move it by 0.80 eV for this value. Its own record has more doubts.", "ωB97M-V": -0.7, "PBE0-D3(BJ)": -0.44, "r²SCAN-D4": -0.06, "B2GP-PLYP-D3(BJ)": -0.07, "CCSD(T)": -0.24}, {"member": "e⁻ + VCl3(NHMe) → VCl2(NHMe) + Cl⁻ (X = NHMe, methylamido)", "note": "ωB97M-V is 0.41 eV from CCSD(T) for this value, so the main value is unsure. CCSD(T) is unsure, since its triples move it by 0.68 eV for this value. Its own record has more doubts.", "ωB97M-V": -0.32, "PBE0-D3(BJ)": -0.11, "r²SCAN-D4": 0.23, "B2GP-PLYP-D3(BJ)": -0.51, "CCSD(T)": 0.08}, {"member": "e⁻ + VCl3(NHtBu) → VCl2(NHtBu) + Cl⁻ (X = NHtBu, tert-butylamido)", "note": "VCl2(NHtBu) has 1 further V–C contact at a bonding distance (2.51 Å). In the reference determinant of B2GP-PLYP-D3(BJ), VCl3(NHtBu) is a mixture of spins (⟨S²⟩ is 1.34, against 0.75 for a pure doublet), which makes B2GP-PLYP-D3(BJ) less sure.", "ωB97M-V": -0.45, "PBE0-D3(BJ)": -0.19, "r²SCAN-D4": 0.18, "B2GP-PLYP-D3(BJ)": -0.67}, {"member": "e⁻ + VCl3(NMe2) → VCl2(NMe2) + Cl⁻ (X = NMe2, dimethylamido)", "note": "In the reference determinant of CCSD(T), VCl3(NMe2) is a mixture of spins (⟨S²⟩ is 1.02, against 0.75 for a pure doublet), which makes CCSD(T) and B2GP-PLYP-D3(BJ) less sure.", "ωB97M-V": -0.3, "PBE0-D3(BJ)": -0.1, "r²SCAN-D4": 0.24, "B2GP-PLYP-D3(BJ)": -0.61, "CCSD(T)": 0.01}, {"member": "e⁻ + VCl3(NEt2) → VCl2(NEt2) + Cl⁻ (X = NEt2, diethylamido)", "note": "VCl2(NEt2) has 1 further V–C contact at a bonding distance (2.61 Å). In the reference determinant of B2GP-PLYP-D3(BJ), VCl3(NEt2) is a mixture of spins (⟨S²⟩ is 1.44, against 0.75 for a pure doublet), which makes B2GP-PLYP-D3(BJ) less sure. VCl2(NEt2) keeps 1 imaginary mode, of up to 72i cm⁻¹, which pushing the atoms that way didn't remove.", "ωB97M-V": -0.45, "PBE0-D3(BJ)": -0.2, "r²SCAN-D4": 0.17, "B2GP-PLYP-D3(BJ)": -0.76}, {"member": "e⁻ + VCl3(NiPr2) → VCl2(NiPr2) + Cl⁻ (X = NiPr2, diisopropylamido)", "note": "VCl2(NiPr2) has 1 further V–C contact at a bonding distance (2.59 Å). In the reference determinant of B2GP-PLYP-D3(BJ), VCl3(NiPr2) is a mixture of spins (⟨S²⟩ is 1.44, against 0.75 for a pure doublet), which makes B2GP-PLYP-D3(BJ) less sure.", "ωB97M-V": -0.49, "PBE0-D3(BJ)": -0.24, "r²SCAN-D4": 0.12, "B2GP-PLYP-D3(BJ)": -0.82}, {"member": "e⁻ + VCl3(OEt) → VCl2(OEt) + Cl⁻ (X = OEt, ethoxo)", "note": "ωB97M-V is 0.37 eV from CCSD(T) for this value, so the main value is unsure. CCSD(T) is unsure, since its triples move it by 0.70 eV for this value.", "ωB97M-V": -0.61, "PBE0-D3(BJ)": -0.4, "r²SCAN-D4": 0.0, "B2GP-PLYP-D3(BJ)": -0.11, "CCSD(T)": -0.24}, {"member": "e⁻ + VCl3(OtBu) → VCl2(OtBu) + Cl⁻ (X = OtBu, tert-butoxo)", "ωB97M-V": -0.61, "PBE0-D3(BJ)": -0.4, "r²SCAN-D4": -0.03, "B2GP-PLYP-D3(BJ)": -0.12}, {"member": "e⁻ + VCl3(OSiMe3) → VCl2(OSiMe3) + Cl⁻ (X = OSiMe3, trimethylsiloxo)", "ωB97M-V": -0.59, "PBE0-D3(BJ)": -0.37, "r²SCAN-D4": -0.01, "B2GP-PLYP-D3(BJ)": -0.1}, {"member": "e⁻ + VCl3(SH) → VCl2(SH) + Cl⁻ (X = SH, sulfanyl)", "note": "ωB97M-V is 0.46 eV from CCSD(T) for this value, so the main value is unsure. CCSD(T) is unsure, since its triples move it by 0.77 eV for this value.", "ωB97M-V": -0.6, "PBE0-D3(BJ)": -0.36, "r²SCAN-D4": 0.01, "B2GP-PLYP-D3(BJ)": 0.03, "CCSD(T)": -0.14}, {"member": "e⁻ + VCl3(SMe) → VCl2(SMe) + Cl⁻ (X = SMe, methanethiolato)", "note": "ωB97M-V is 0.51 eV from CCSD(T) for this value, so the main value is unsure. CCSD(T) is unsure, since its triples move it by 0.80 eV for this value.", "ωB97M-V": -0.45, "PBE0-D3(BJ)": -0.22, "r²SCAN-D4": 0.14, "B2GP-PLYP-D3(BJ)": 0.27, "CCSD(T)": 0.06}], "agreement": {"margin": 0.05, "all methods": {"on_each_member's_sign": {"agree": 2, "disagree": 12, "too_close_to_tell": 7}, "on_each_pair's_order": {"agree": 56, "disagree": 91, "too_close_to_tell": 63}}, "PBE0-D3(BJ) against ωB97M-V": {"on_each_member's_sign": {"agree": 20, "disagree": 0, "too_close_to_tell": 1}, "on_each_pair's_order": {"agree": 163, "disagree": 0, "too_close_to_tell": 47}, "mean_difference": 0.221, "mean_absolute_difference_as_percent_of_the_mean_size": 47.6, "mean_absolute_difference_in_changes_between_members_as_percent_of_their_mean_size": 20.6}, "r²SCAN-D4 against ωB97M-V": {"on_each_member's_sign": {"agree": 3, "disagree": 12, "too_close_to_tell": 6}, "on_each_pair's_order": {"agree": 150, "disagree": 0, "too_close_to_tell": 60}, "mean_difference": 0.569, "mean_absolute_difference_as_percent_of_the_mean_size": 122.2, "mean_absolute_difference_in_changes_between_members_as_percent_of_their_mean_size": 37.6}, "B2GP-PLYP-D3(BJ) against ωB97M-V": {"on_each_member's_sign": {"agree": 15, "disagree": 2, "too_close_to_tell": 4}, "on_each_pair's_order": {"agree": 70, "disagree": 85, "too_close_to_tell": 55}, "mean_difference": 0.273, "mean_absolute_difference_as_percent_of_the_mean_size": 86.6, "mean_absolute_difference_in_changes_between_members_as_percent_of_their_mean_size": 206.1}, "CCSD(T) against ωB97M-V": {"on_each_member's_sign": {"agree": 6, "disagree": 3, "too_close_to_tell": 3}, "on_each_pair's_order": {"agree": 48, "disagree": 0, "too_close_to_tell": 18}, "mean_difference": 0.413, "mean_absolute_difference_as_percent_of_the_mean_size": 82.0, "mean_absolute_difference_in_changes_between_members_as_percent_of_their_mean_size": 32.7}}}, {"quantity": "the threshold at 0 K of dissociative ionisation, in eV", "methods_and_checks": ["A threshold is the least energy that an electron has to bring for the parts at rest, with no barrier or resonance calculated, and a negative one means that the step gives out energy. Single points in PySCF, in a triple-zeta basis with diffuse functions (quadruple zeta for CCSD(T)), on ωB97X-D3(BJ) structures, with a shared spin–orbit shift and, unless the value is vertical, zero-point energy. A member may never have been made. Each ion has the lowest form that any start reached. Other isomers weren't searched for, and may lie lower. The check that follows covers only the members that are marked as within it. On 16 measured thresholds of dissociative ionisation (of halomethanes, three hydrides and three carbonyls), ωB97M-V is off by a mean of 0.25 eV (2.1%), which passes the limit of 3% that was set beforehand, as do its trends."], "members": [{"member": "e⁻ + VEtCl3 → VEtCl2⁺ + Cl + 2 e⁻ (X = Et)", "note": "In the reference determinant of B2GP-PLYP-D3(BJ), VEtCl3 is a mixture of spins (⟨S²⟩ is 0.95, against 0.75 for a pure doublet), which makes B2GP-PLYP-D3(BJ) less sure. In the reference determinant of B2GP-PLYP-D3(BJ), VEtCl2⁺ is a mixture of spins (⟨S²⟩ is 1.01, against 0.75 for a pure doublet), which makes B2GP-PLYP-D3(BJ) less sure.", "ωB97M-V": 11.52, "PBE0-D3(BJ)": 11.48, "r²SCAN-D4": 11.52, "B2GP-PLYP-D3(BJ)": 11.55, "CCSD(T)": 11.49}, {"member": "e⁻ + V(iPr)Cl3 → V(iPr)Cl2⁺ + Cl + 2 e⁻ (X = iPr, isopropyl)", "note": "In the reference determinant of B2GP-PLYP-D3(BJ), V(iPr)Cl3 is a mixture of spins (⟨S²⟩ is 1.06, against 0.75 for a pure doublet), which makes B2GP-PLYP-D3(BJ) less sure. In the reference determinant of B2GP-PLYP-D3(BJ), V(iPr)Cl2⁺ is a mixture of spins (⟨S²⟩ is 1.08, against 0.75 for a pure doublet), which makes B2GP-PLYP-D3(BJ) less sure.", "ωB97M-V": 11.4, "PBE0-D3(BJ)": 11.34, "r²SCAN-D4": 11.39, "B2GP-PLYP-D3(BJ)": 11.38, "CCSD(T)": 11.39}, {"member": "e⁻ + V(tBu)Cl3 → V(tBu)Cl2⁺ + Cl + 2 e⁻ (X = tBu, tert-butyl)", "note": "V(tBu)Cl3 has 1 further V–C contact at a bonding distance (2.40 Å) and 1 further V–H contact at a bonding distance (2.08 Å). In the reference determinant of B2GP-PLYP-D3(BJ), V(tBu)Cl3 is a mixture of spins (⟨S²⟩ is 1.13, against 0.75 for a pure doublet), which makes B2GP-PLYP-D3(BJ) less sure. In the reference determinant of B2GP-PLYP-D3(BJ), V(tBu)Cl2⁺ is a mixture of spins (⟨S²⟩ is 1.21, against 0.75 for a pure doublet), which makes B2GP-PLYP-D3(BJ) less sure.", "ωB97M-V": 11.25, "PBE0-D3(BJ)": 11.22, "r²SCAN-D4": 11.3, "B2GP-PLYP-D3(BJ)": 11.3}, {"member": "e⁻ + V(CF3)Cl3 → V(CF3)Cl2⁺ (rearranged) + Cl + 2 e⁻ (X = CF3, trifluoromethyl)", "note": "V(CF3)Cl2⁺ has 1 stretched or broken F–C bond (2.90 Å) and 1 new V–F contact at a bonding distance (1.67 Å). So this value isn't comparable with an intact ion's.", "ωB97M-V": 11.25, "PBE0-D3(BJ)": 11.32, "r²SCAN-D4": 11.21, "B2GP-PLYP-D3(BJ)": 11.23}, {"member": "e⁻ + V(vinyl)Cl3 → V(vinyl)Cl2⁺ + Cl + 2 e⁻ (X = vinyl, vinyl)", "note": "The methods disagree on the spin of V(vinyl)Cl2⁺: the quartet is lower in ωB97M-V, by up to 0.05 eV. The relaxed V(vinyl)Cl2⁺ is taken as the doublet in every method.", "ωB97M-V": 11.47, "PBE0-D3(BJ)": 11.48, "r²SCAN-D4": 11.51, "B2GP-PLYP-D3(BJ)": 11.44, "CCSD(T)": 11.47}, {"member": "e⁻ + VPhCl3 → VPhCl2⁺ (rearranged) + Cl + 2 e⁻ (X = Ph)", "note": "VPhCl2⁺ has 1 new V–C contact at a bonding distance (2.24 Å) and 1 new V–H contact at a bonding distance (2.08 Å). So this value isn't comparable with an intact ion's.", "ωB97M-V": 11.32, "PBE0-D3(BJ)": 11.28, "r²SCAN-D4": 11.29, "B2GP-PLYP-D3(BJ)": 11.28}, {"member": "e⁻ + V(SiH3)Cl3 → V(SiH3)Cl2⁺ (rearranged) + Cl + 2 e⁻ (X = SiH3, silyl)", "note": "V(SiH3)Cl2⁺ has 1 new V–H contact at a bonding distance (1.94 Å) and 1 new Si–Cl contact at a bonding distance (2.11 Å). So this value isn't comparable with an intact ion's. ωB97M-V is 0.52 eV from CCSD(T) for this value, so the main value is unsure. CCSD(T) is unsure, since its triples move it by 0.95 eV for this value. Its own record has more doubts.", "ωB97M-V": 10.51, "PBE0-D3(BJ)": 10.73, "r²SCAN-D4": 11.26, "B2GP-PLYP-D3(BJ)": 10.61, "CCSD(T)": 11.03}, {"member": "e⁻ + V(SiMe3)Cl3 → V(SiMe3)Cl2⁺ (rearranged) + Cl + 2 e⁻ (X = SiMe3, trimethylsilyl)", "note": "V(SiMe3)Cl2⁺ has 1 new V–H contact at a bonding distance (2.09 Å) and 1 new Si–Cl contact at a bonding distance (2.17 Å). So this value isn't comparable with an intact ion's. In the reference determinant of B2GP-PLYP-D3(BJ), V(SiMe3)Cl3 is a mixture of spins (⟨S²⟩ is 1.12, against 0.75 for a pure doublet), which makes B2GP-PLYP-D3(BJ) less sure.", "ωB97M-V": 9.78, "PBE0-D3(BJ)": 9.94, "r²SCAN-D4": 10.43, "B2GP-PLYP-D3(BJ)": 9.84}, {"member": "e⁻ + VCl3I → VCl2I⁺ + Cl + 2 e⁻ (X = I)", "ωB97M-V": 12.1, "PBE0-D3(BJ)": 12.04, "r²SCAN-D4": 12.05, "B2GP-PLYP-D3(BJ)": 11.9, "CCSD(T)": 11.96}, {"member": "e⁻ + VCl3(NCO) → VCl2(NCO)⁺ + Cl + 2 e⁻ (X = NCO, isocyanato)", "ωB97M-V": 12.09, "PBE0-D3(BJ)": 12.07, "r²SCAN-D4": 12.08, "B2GP-PLYP-D3(BJ)": 11.97, "CCSD(T)": 12.01}, {"member": "e⁻ + VCl3(NHMe) → VCl2(NHMe)⁺ + Cl + 2 e⁻ (X = NHMe, methylamido)", "note": "The double hybrid lies 0.70 eV outside the other functionals' range for this value. Either side may be wrong, as where one determinant describes a species badly. In the reference determinant of B2GP-PLYP-D3(BJ), VCl3(NHMe) is a mixture of spins (⟨S²⟩ is 1.30, against 0.75 for a pure doublet), which makes B2GP-PLYP-D3(BJ) less sure. Its own record has more doubts.", "ωB97M-V": 11.59, "PBE0-D3(BJ)": 11.57, "r²SCAN-D4": 11.58, "B2GP-PLYP-D3(BJ)": 10.88, "CCSD(T)": 11.73}, {"member": "e⁻ + VCl3(NHtBu) → VCl2(NHtBu)⁺ + Cl + 2 e⁻ (X = NHtBu, tert-butylamido)", "note": "In the reference determinant of B2GP-PLYP-D3(BJ), VCl3(NHtBu) is a mixture of spins (⟨S²⟩ is 1.34, against 0.75 for a pure doublet), which makes B2GP-PLYP-D3(BJ) less sure. In the reference determinant of B2GP-PLYP-D3(BJ), VCl2(NHtBu)⁺ is a mixture of spins (⟨S²⟩ is 1.33, against 0.75 for a pure doublet), which makes B2GP-PLYP-D3(BJ) less sure.", "ωB97M-V": 11.26, "PBE0-D3(BJ)": 11.19, "r²SCAN-D4": 11.26, "B2GP-PLYP-D3(BJ)": 11.19}, {"member": "e⁻ + VCl3(NMe2) → VCl2(NMe2)⁺ + Cl + 2 e⁻ (X = NMe2, dimethylamido)", "note": "In the reference determinant of CCSD(T), VCl3(NMe2) is a mixture of spins (⟨S²⟩ is 1.02, against 0.75 for a pure doublet), which makes CCSD(T) and B2GP-PLYP-D3(BJ) less sure. In ωB97M-V, VCl2(NMe2)⁺ is a mixture of spins (⟨S²⟩ is 0.98, against 0.75 for a pure doublet), and no energy is corrected for that.", "ωB97M-V": 11.37, "PBE0-D3(BJ)": 11.34, "r²SCAN-D4": 11.36, "B2GP-PLYP-D3(BJ)": 11.18, "CCSD(T)": 11.48}, {"member": "e⁻ + VCl3(NEt2) → VCl2(NEt2)⁺ + Cl + 2 e⁻ (X = NEt2, diethylamido)", "note": "In the reference determinant of B2GP-PLYP-D3(BJ), VCl3(NEt2) is a mixture of spins (⟨S²⟩ is 1.44, against 0.75 for a pure doublet), which makes B2GP-PLYP-D3(BJ) less sure. In the reference determinant of B2GP-PLYP-D3(BJ), VCl2(NEt2)⁺ is a mixture of spins (⟨S²⟩ is 1.52, against 0.75 for a pure doublet), which makes B2GP-PLYP-D3(BJ) less sure. Its own record has more doubts.", "ωB97M-V": 11.15, "PBE0-D3(BJ)": 11.07, "r²SCAN-D4": 11.14, "B2GP-PLYP-D3(BJ)": 11.24}, {"member": "e⁻ + VCl3(NiPr2) → VCl2(NiPr2)⁺ + Cl + 2 e⁻ (X = NiPr2, diisopropylamido)", "note": "The methods disagree on the spin of VCl2(NiPr2)⁺: the quartet is lower in B2GP-PLYP-D3(BJ), by up to 0.03 eV. The relaxed VCl2(NiPr2)⁺ is taken as the doublet in every method. In the reference determinant of B2GP-PLYP-D3(BJ), VCl3(NiPr2) is a mixture of spins (⟨S²⟩ is 1.44, against 0.75 for a pure doublet), which makes B2GP-PLYP-D3(BJ) less sure. Its own record has more doubts.", "ωB97M-V": 10.98, "PBE0-D3(BJ)": 10.9, "r²SCAN-D4": 10.97, "B2GP-PLYP-D3(BJ)": 11.11}, {"member": "e⁻ + VCl3(OEt) → VCl2(OEt)⁺ + Cl + 2 e⁻ (X = OEt, ethoxo)", "ωB97M-V": 11.55, "PBE0-D3(BJ)": 11.5, "r²SCAN-D4": 11.51, "B2GP-PLYP-D3(BJ)": 11.4, "CCSD(T)": 11.48}, {"member": "e⁻ + VCl3(OtBu) → VCl2(OtBu)⁺ + Cl + 2 e⁻ (X = OtBu, tert-butoxo)", "ωB97M-V": 11.35, "PBE0-D3(BJ)": 11.3, "r²SCAN-D4": 11.28, "B2GP-PLYP-D3(BJ)": 11.19}, {"member": "e⁻ + VCl3(OSiMe3) → VCl2(OSiMe3)⁺ + Cl + 2 e⁻ (X = OSiMe3, trimethylsiloxo)", "ωB97M-V": 11.38, "PBE0-D3(BJ)": 11.32, "r²SCAN-D4": 11.32, "B2GP-PLYP-D3(BJ)": 11.26}, {"member": "e⁻ + VCl3(SH) → VCl2(SH)⁺ + Cl + 2 e⁻ (X = SH, sulfanyl)", "note": "The double hybrid lies 0.67 eV outside the other functionals' range for this value. Either side may be wrong, as where one determinant describes a species badly. In the reference determinant of CCSD(T), VCl2(SH)⁺ is a mixture of spins (⟨S²⟩ is 1.03, against 0.75 for a pure doublet), which makes CCSD(T) and B2GP-PLYP-D3(BJ) less sure.", "ωB97M-V": 12.11, "PBE0-D3(BJ)": 12.11, "r²SCAN-D4": 12.14, "B2GP-PLYP-D3(BJ)": 12.8, "CCSD(T)": 12.18}, {"member": "e⁻ + VCl3(SMe) → VCl2(SMe)⁺ (rearranged) + Cl + 2 e⁻ (X = SMe, methanethiolato)", "note": "VCl2(SMe)⁺ has 1 new V–C contact at a bonding distance (2.40 Å) and 1 new V–H contact at a bonding distance (2.01 Å). So this value isn't comparable with an intact ion's.", "ωB97M-V": 11.82, "PBE0-D3(BJ)": 11.82, "r²SCAN-D4": 11.87, "B2GP-PLYP-D3(BJ)": 11.84, "CCSD(T)": 11.85}], "agreement": {"margin": 0.05, "all methods": {"on_each_member's_sign": {"agree": 20, "disagree": 0}, "on_each_pair's_order": {"agree": 130, "disagree": 21, "too_close_to_tell": 39}}, "PBE0-D3(BJ) against ωB97M-V": {"on_each_member's_sign": {"agree": 20, "disagree": 0}, "on_each_pair's_order": {"agree": 166, "disagree": 0, "too_close_to_tell": 24}, "mean_difference": -0.0115, "mean_absolute_difference_as_percent_of_the_mean_size": 0.5, "mean_absolute_difference_in_changes_between_members_as_percent_of_their_mean_size": 13.6}, "r²SCAN-D4 against ωB97M-V": {"on_each_member's_sign": {"agree": 20, "disagree": 0}, "on_each_pair's_order": {"agree": 159, "disagree": 2, "too_close_to_tell": 29}, "mean_difference": 0.061, "mean_absolute_difference_as_percent_of_the_mean_size": 0.8, "mean_absolute_difference_in_changes_between_members_as_percent_of_their_mean_size": 30.1}, "B2GP-PLYP-D3(BJ) against ωB97M-V": {"on_each_member's_sign": {"agree": 20, "disagree": 0}, "on_each_pair's_order": {"agree": 142, "disagree": 15, "too_close_to_tell": 33}, "mean_difference": -0.033, "mean_absolute_difference_as_percent_of_the_mean_size": 1.3, "mean_absolute_difference_in_changes_between_members_as_percent_of_their_mean_size": 42.7}, "CCSD(T) against ωB97M-V": {"on_each_member's_sign": {"agree": 11, "disagree": 0}, "on_each_pair's_order": {"agree": 44, "disagree": 0, "too_close_to_tell": 11}, "mean_difference": 0.0491, "mean_absolute_difference_as_percent_of_the_mean_size": 0.9, "mean_absolute_difference_in_changes_between_members_as_percent_of_their_mean_size": 36.0}}}, {"quantity": "the threshold at 0 K of dissociative attachment, with the electron on what remains, in eV", "methods_and_checks": ["A threshold is the least energy that an electron has to bring for the parts at rest, with no barrier or resonance calculated, and a negative one means that the step gives out energy. Single points in PySCF, in a triple-zeta basis with diffuse functions (quadruple zeta for CCSD(T)), on ωB97X-D3(BJ) structures, with a shared spin–orbit shift and, unless the value is vertical, zero-point energy. A member may never have been made. Each ion has the lowest form that any start reached. Other isomers weren't searched for, and may lie lower. Thresholds of attachment aren't checked against measurements."], "members": [{"member": "e⁻ + VEtCl3 → VEtCl2⁻ (rearranged) + Cl (X = Et)", "note": "VEtCl2⁻ has 1 stretched or broken V–H bond (3.20 Å). So this value isn't comparable with an intact ion's. ωB97M-V is 0.46 eV from CCSD(T) for this value, so the main value is unsure. CCSD(T) is unsure, since its triples move it by 0.93 eV for this value. Its own record has more doubts.", "ωB97M-V": 1.09, "PBE0-D3(BJ)": 1.35, "r²SCAN-D4": 1.89, "B2GP-PLYP-D3(BJ)": 1.34, "CCSD(T)": 1.55}, {"member": "e⁻ + V(iPr)Cl3 → V(iPr)Cl2⁻ (rearranged) + Cl (X = iPr, isopropyl)", "note": "V(iPr)Cl2⁻ has 1 stretched or broken V–H bond (3.16 Å). So this value isn't comparable with an intact ion's. ωB97M-V is 0.46 eV from CCSD(T) for this value, so the main value is unsure. CCSD(T) is unsure, since its triples move it by 0.90 eV for this value. Its own record has more doubts.", "ωB97M-V": 1.2, "PBE0-D3(BJ)": 1.45, "r²SCAN-D4": 1.98, "B2GP-PLYP-D3(BJ)": 1.34, "CCSD(T)": 1.66}, {"member": "e⁻ + V(tBu)Cl3 → V(tBu)Cl2⁻ (rearranged) + Cl (X = tBu, tert-butyl)", "note": "V(tBu)Cl3 has 1 further V–C contact at a bonding distance (2.40 Å) and 1 further V–H contact at a bonding distance (2.08 Å). V(tBu)Cl2⁻ has 1 stretched or broken V–H bond (3.19 Å). So this value isn't comparable with an intact ion's. In the reference determinant of B2GP-PLYP-D3(BJ), V(tBu)Cl3 is a mixture of spins (⟨S²⟩ is 1.13, against 0.75 for a pure doublet), which makes B2GP-PLYP-D3(BJ) less sure.", "ωB97M-V": 1.25, "PBE0-D3(BJ)": 1.48, "r²SCAN-D4": 1.98, "B2GP-PLYP-D3(BJ)": 1.28}, {"member": "e⁻ + V(CF3)Cl3 → V(CF3)Cl2⁻ + Cl (X = CF3, trifluoromethyl)", "note": "ωB97M-V lies 0.34 eV outside the other functionals' range for this value, so the main value is unsure. In smaller compounds of transition metals where it did so, CCSD(T) usually lay towards the others.", "ωB97M-V": -0.11, "PBE0-D3(BJ)": 0.23, "r²SCAN-D4": 0.85, "B2GP-PLYP-D3(BJ)": 0.38}, {"member": "e⁻ + V(vinyl)Cl3 → V(vinyl)Cl2⁻ (rearranged) + Cl (X = vinyl, vinyl)", "note": "V(vinyl)Cl2⁻ has 1 stretched or broken V–H bond (3.19 Å). So this value isn't comparable with an intact ion's. ωB97M-V is 0.52 eV from CCSD(T) for this value, so the main value is unsure. CCSD(T) is unsure, since its triples move it by 1.04 eV for this value.", "ωB97M-V": 0.73, "PBE0-D3(BJ)": 1.05, "r²SCAN-D4": 1.6, "B2GP-PLYP-D3(BJ)": 1.26, "CCSD(T)": 1.25}, {"member": "e⁻ + VPhCl3 → VPhCl2⁻ + Cl (X = Ph)", "note": "ωB97M-V lies 0.34 eV outside the other functionals' range for this value, so the main value is unsure. In smaller compounds of transition metals where it did so, CCSD(T) usually lay towards the others.", "ωB97M-V": 0.61, "PBE0-D3(BJ)": 0.94, "r²SCAN-D4": 1.51, "B2GP-PLYP-D3(BJ)": 1.19}, {"member": "e⁻ + V(SiH3)Cl3 → V(SiH3)Cl2⁻ + Cl (X = SiH3, silyl)", "note": "ωB97M-V is 0.45 eV from CCSD(T) for this value, so the main value is unsure. CCSD(T) is unsure, since its triples move it by 0.86 eV for this value. Its own record has more doubts.", "ωB97M-V": 0.48, "PBE0-D3(BJ)": 0.69, "r²SCAN-D4": 1.18, "B2GP-PLYP-D3(BJ)": 0.66, "CCSD(T)": 0.93}, {"member": "e⁻ + V(SiMe3)Cl3 → V(SiMe3)Cl2⁻ + Cl (X = SiMe3, trimethylsilyl)", "note": "In the reference determinant of B2GP-PLYP-D3(BJ), V(SiMe3)Cl3 is a mixture of spins (⟨S²⟩ is 1.12, against 0.75 for a pure doublet), which makes B2GP-PLYP-D3(BJ) less sure.", "ωB97M-V": 1.08, "PBE0-D3(BJ)": 1.26, "r²SCAN-D4": 1.69, "B2GP-PLYP-D3(BJ)": 1.17}, {"member": "e⁻ + VCl3I → VCl2I⁻ + Cl (X = I)", "note": "ωB97M-V is 0.69 eV from CCSD(T) for this value, so the main value is unsure. CCSD(T) is unsure, since its triples move it by 1.39 eV for this value.", "ωB97M-V": -0.42, "PBE0-D3(BJ)": 0.01, "r²SCAN-D4": 0.69, "B2GP-PLYP-D3(BJ)": 0.41, "CCSD(T)": 0.26}, {"member": "e⁻ + VCl3(NCO) → VCl2(NCO)⁻ + Cl (X = NCO, isocyanato)", "note": "ωB97M-V is 0.50 eV from CCSD(T) for this value, so the main value is unsure. CCSD(T) is unsure, since its triples move it by 1.26 eV for this value.", "ωB97M-V": -0.21, "PBE0-D3(BJ)": 0.17, "r²SCAN-D4": 0.85, "B2GP-PLYP-D3(BJ)": 0.37, "CCSD(T)": 0.29}, {"member": "e⁻ + VCl3(NHMe) → VCl2(NHMe)⁻ + Cl (X = NHMe, methylamido)", "note": "ωB97M-V is 0.55 eV from CCSD(T) for this value, so the main value is unsure. CCSD(T) is unsure, since its triples move it by 1.10 eV for this value. Its own record has more doubts.", "ωB97M-V": 1.25, "PBE0-D3(BJ)": 1.55, "r²SCAN-D4": 2.16, "B2GP-PLYP-D3(BJ)": 1.17, "CCSD(T)": 1.8}, {"member": "e⁻ + VCl3(NHtBu) → VCl2(NHtBu)⁻ (rearranged) + Cl (X = NHtBu, tert-butylamido)", "note": "VCl2(NHtBu)⁻ has 1 stretched or broken V–C bond (3.21 Å). So this value isn't comparable with an intact ion's. In the reference determinant of B2GP-PLYP-D3(BJ), VCl3(NHtBu) is a mixture of spins (⟨S²⟩ is 1.34, against 0.75 for a pure doublet), which makes B2GP-PLYP-D3(BJ) less sure.", "ωB97M-V": 1.18, "PBE0-D3(BJ)": 1.49, "r²SCAN-D4": 2.09, "B2GP-PLYP-D3(BJ)": 1.05}, {"member": "e⁻ + VCl3(NMe2) → VCl2(NMe2)⁻ + Cl (X = NMe2, dimethylamido)", "note": "ωB97M-V is 0.49 eV from CCSD(T) for this value, so the main value is unsure. CCSD(T) is unsure, since its triples move it by 0.98 eV for this value. Its own record has more doubts.", "ωB97M-V": 1.29, "PBE0-D3(BJ)": 1.59, "r²SCAN-D4": 2.18, "B2GP-PLYP-D3(BJ)": 1.08, "CCSD(T)": 1.78}, {"member": "e⁻ + VCl3(NEt2) → VCl2(NEt2)⁻ + Cl (X = NEt2, diethylamido)", "note": "In the reference determinant of B2GP-PLYP-D3(BJ), VCl3(NEt2) is a mixture of spins (⟨S²⟩ is 1.44, against 0.75 for a pure doublet), which makes B2GP-PLYP-D3(BJ) less sure.", "ωB97M-V": 1.28, "PBE0-D3(BJ)": 1.56, "r²SCAN-D4": 2.19, "B2GP-PLYP-D3(BJ)": 1.09}, {"member": "e⁻ + VCl3(NiPr2) → VCl2(NiPr2)⁻ + Cl (X = NiPr2, diisopropylamido)", "note": "In the reference determinant of B2GP-PLYP-D3(BJ), VCl3(NiPr2) is a mixture of spins (⟨S²⟩ is 1.44, against 0.75 for a pure doublet), which makes B2GP-PLYP-D3(BJ) less sure.", "ωB97M-V": 1.28, "PBE0-D3(BJ)": 1.58, "r²SCAN-D4": 2.19, "B2GP-PLYP-D3(BJ)": 1.09}, {"member": "e⁻ + VCl3(OEt) → VCl2(OEt)⁻ + Cl (X = OEt, ethoxo)", "note": "ωB97M-V is 0.53 eV from CCSD(T) for this value, so the main value is unsure. CCSD(T) is unsure, since its triples move it by 1.16 eV for this value.", "ωB97M-V": 0.83, "PBE0-D3(BJ)": 1.12, "r²SCAN-D4": 1.76, "B2GP-PLYP-D3(BJ)": 1.43, "CCSD(T)": 1.36}, {"member": "e⁻ + VCl3(OtBu) → VCl2(OtBu)⁻ + Cl (X = OtBu, tert-butoxo)", "ωB97M-V": 0.85, "PBE0-D3(BJ)": 1.14, "r²SCAN-D4": 1.76, "B2GP-PLYP-D3(BJ)": 1.47}, {"member": "e⁻ + VCl3(OSiMe3) → VCl2(OSiMe3)⁻ + Cl (X = OSiMe3, trimethylsiloxo)", "note": "ωB97M-V lies 0.33 eV outside the other functionals' range for this value, so the main value is unsure. In smaller compounds of transition metals where it did so, CCSD(T) usually lay towards the others.", "ωB97M-V": 0.69, "PBE0-D3(BJ)": 1.02, "r²SCAN-D4": 1.62, "B2GP-PLYP-D3(BJ)": 1.25}, {"member": "e⁻ + VCl3(SH) → VCl2(SH)⁻ + Cl (X = SH, sulfanyl)", "note": "ωB97M-V is 0.65 eV from CCSD(T) for this value, so the main value is unsure. CCSD(T) is unsure, since its triples move it by 1.31 eV for this value.", "ωB97M-V": 0.18, "PBE0-D3(BJ)": 0.56, "r²SCAN-D4": 1.22, "B2GP-PLYP-D3(BJ)": 0.92, "CCSD(T)": 0.82}, {"member": "e⁻ + VCl3(SMe) → VCl2(SMe)⁻ + Cl (X = SMe, methanethiolato)", "note": "ωB97M-V is 0.68 eV from CCSD(T) for this value, so the main value is unsure. CCSD(T) is unsure, since its triples move it by 1.32 eV for this value.", "ωB97M-V": 0.48, "PBE0-D3(BJ)": 0.86, "r²SCAN-D4": 1.52, "B2GP-PLYP-D3(BJ)": 1.29, "CCSD(T)": 1.16}], "agreement": {"margin": 0.05, "all methods": {"on_each_member's_sign": {"agree": 17, "disagree": 3}, "on_each_pair's_order": {"agree": 100, "disagree": 62, "too_close_to_tell": 28}}, "PBE0-D3(BJ) against ωB97M-V": {"on_each_member's_sign": {"agree": 17, "disagree": 2, "too_close_to_tell": 1}, "on_each_pair's_order": {"agree": 172, "disagree": 0, "too_close_to_tell": 18}, "mean_difference": 0.305, "mean_absolute_difference_as_percent_of_the_mean_size": 36.9, "mean_absolute_difference_in_changes_between_members_as_percent_of_their_mean_size": 11.7}, "r²SCAN-D4 against ωB97M-V": {"on_each_member's_sign": {"agree": 17, "disagree": 3}, "on_each_pair's_order": {"agree": 167, "disagree": 3, "too_close_to_tell": 20}, "mean_difference": 0.895, "mean_absolute_difference_as_percent_of_the_mean_size": 108.6, "mean_absolute_difference_in_changes_between_members_as_percent_of_their_mean_size": 22.9}, "B2GP-PLYP-D3(BJ) against ωB97M-V": {"on_each_member's_sign": {"agree": 17, "disagree": 3}, "on_each_pair's_order": {"agree": 101, "disagree": 55, "too_close_to_tell": 34}, "mean_difference": 0.311, "mean_absolute_difference_as_percent_of_the_mean_size": 47.5, "mean_absolute_difference_in_changes_between_members_as_percent_of_their_mean_size": 69.6}, "CCSD(T) against ωB97M-V": {"on_each_member's_sign": {"agree": 9, "disagree": 2}, "on_each_pair's_order": {"agree": 51, "disagree": 0, "too_close_to_tell": 4}, "mean_difference": 0.542, "mean_absolute_difference_as_percent_of_the_mean_size": 73.0, "mean_absolute_difference_in_changes_between_members_as_percent_of_their_mean_size": 14.3}}}]}